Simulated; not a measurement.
{"formula": "FePt3Cu", "space_group": "C2/c", "property": "Bader charges", "method": {"name": "r²SCAN, with Bader's analysis of the density", "program": "our DFT code", "known_error": "In our tests on over 100 crystals, our DFT code's and VASP's mean charges of an element differed by 0.01 e in the median, and by about 0.3 e at most, in perchlorates, where our DFT code's match a calculation with all the electrons."}, "notes": ["Sites are numbered by element in the order of the structure's list, and are given only where an element's atoms differ by 0.05 e or more.", "A Bader charge is not an oxidation state: in a salt it's usually smaller, and in an alloy it also counts how the atoms share the space.", "Our own script averages the atoms' charges, and gives any maximum of the density on a bond between two like atoms of a non-metal or metalloid to those atoms.", "Electrons between the atoms, as in an electride, count as an atom's unless the density has a maximum there.", "The values leave out spin–orbit coupling.", "The remaining notes are on the crystal's structure and ground state.", "r²SCAN puts the magnetic metals Cr, Fe and Co too low in energy beside many of their compounds, so one that has been made can seem unstable, most of all where that element is among its competing phases.", "r²SCAN can give a metal moments that are too large, or that the real one lacks, and can choose the wrong order."], "values": {"mean_charges_e": {"Fe": 0.95, "Pt": -0.44, "Cu": 0.36}, "charges_of_unlike_sites_e": {"Pt1": -0.35, "Pt2": -0.57, "Pt3": -0.4}, "mean_basin_volumes_Å3": {"Fe": 9.7, "Pt": 16.9, "Cu": 10.2}}, "structure": {"cell": {"a": 4.574, "b": 14.027, "c": 4.569, "beta": 105.81}, "sites": [["Fe", "4e", 0, 0.1504, 0.25], ["Pt", "4e", 0, 0.5562, 0.25], ["Pt", "4e", 0, 0.7491, 0.25], ["Pt", "4e", 0, 0.9426, 0.25], ["Cu", "4e", 0, 0.3491, 0.25]], "relaxed_in": "r²SCAN", "starting_structure": "a calculated one from the Alexandria database"}, "ground_state": {"method": "r²SCAN", "program": "our DFT code", "energy_above_hull_meV_per_atom": 52, "magnetic_order": "ferromagnetic"}, "run_times": {"this_property": ["Our DFT code, r²SCAN single point with Bader charges (10 atoms, 756 k-points, spin-polarised): 90 s on 16 vCPUs (Intel Xeon)."]}}